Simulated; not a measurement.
{"formula": "InAlS3", "space_group": "Cmc2_1", "property": "effective masses", "method": {"name": "r²SCAN+rVV10 without spin–orbit coupling or phonons, as the bare bands' conductivity masses, averaged over each edge's carriers at 300 K", "program": "The DFT code and BoltzTraP2 26.3.1", "known_error": "In our tests against HSE06 with spin–orbit coupling, r²SCAN's mean masses were 8% off for the electrons of 12 semiconductors and 13% off for the holes of nine, which were mostly too light."}, "notes": ["The layers lie in the ac plane.", "A carrier's mass is the harmonic mean over directions.", "The distance to the next band is the least at one k-point, among the states within 0.1 eV of the edge.", "Coordinates of k are in the reciprocal axes of the conventional cell.", "The remaining notes are on the crystal's structure and ground state.", "The gap in r²SCAN+rVV10 is typically 20 to 30% too narrow, by our tests."], "structure": {"cell": {"a": 3.763, "b": 19.274, "c": 6.139}, "sites": [["In", "4a", 0, 0.1665, 0], ["Al", "4a", 0, 0.3857, 0.0603], ["S", "4a", 0, 0.065, 0.7016], ["S", "4a", 0, 0.2808, 0.2391], ["S", "4a", 0, 0.3949, 0.6996]], "relaxed_in": "r²SCAN+rVV10", "starting_structure": "a calculated one from the Alexandria database"}, "values": {"electron_mass_mₑ": 0.41, "electron_masses_by_direction_mₑ": {"along a": 0.34, "along b": 0.45, "along c": 0.47}, "electron_mass_within_layers_mₑ": 0.39, "electron_density_of_states_mass_mₑ": 0.38, "effective_density_of_conduction_states_at_300_K_per_cm3": 5.9e+18, "conduction_bottom_at": "Γ", "distance_to_the_next_conduction_band_eV": 0.81, "hole_mass_mₑ": 1.3, "hole_masses_by_direction_mₑ": {"along b": 0.85, "along a": 1.3, "along c": 3.4}, "hole_mass_within_layers_mₑ": 1.9, "hole_density_of_states_mass_mₑ": 4.9, "effective_density_of_valence_states_at_300_K_per_cm3": 2.7e+20, "valence_top_at": "near k = (0.14, 0.35, 0)", "distance_to_the_next_valence_band_eV": 0.06}, "ground_state": {"method": "r²SCAN+rVV10", "program": "dft", "energy_above_hull_meV_per_atom": 3, "magnetic_order": "none"}, "run_times": {"this_property": ["r²SCAN+rVV10 single point with band energies, 2 runs (10 atoms, 40 k-points): 9 s (bands at 1 k-point) and 17 s (bands at 62 k-points) on 4 vCPUs (AMD EPYC).", "r²SCAN+rVV10 single point with band energies, 5 runs (10 atoms, 40 k-points): from 8 s (bands at 154 k-points) to 17 s (bands at 320 k-points) on 16 vCPUs (AMD EPYC), summing to 60 s.", "BoltzTraP2, band interpolation and Boltzmann transport (10 atoms, 7 bands, 714 irreducible k-points): 28 s on 4 vCPUs (AMD EPYC).", "Together these used 20 vCPU-minutes."]}}